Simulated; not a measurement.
{"formula": "KNbOBr2Cl2", "space_group": "C2", "property": "band gap", "method": {"name": "HSE06, without phonons or spin–orbit coupling, but for the values that name the coupling", "program": "dft", "known_error": "In our tests on 25 oxides of early transition metals to which it gave 2 to 4 eV, HSE06 missed the measured gap, mostly an edge of absorption, by 0.4 eV on average, and was usually too wide."}, "notes": ["HSE06's band edges were sought on its k-mesh, at points where the ground state's bands lie at or near their edges, and where its own levels pointed to a narrower gap. So a place that symmetry doesn't fix is usually taken from those bands, and is only rough.", "Coordinates of k are in the reciprocal axes of the conventional cell."], "values": {"band_gap_eV": 3.0, "gap_type": "indirect", "valence_top_at": "zone-boundary point k = (1, 0, −0.5)", "conduction_bottom_at": "zone-boundary point k = (1, 0, 0)", "least_direct_gap_eV": 3.08, "least_direct_gap_at": "near k = (0.15, 0, 0.02)", "band_gap_with_spin_orbit_eV": 2.92}, "structure": {"cell": {"a": 12.692, "b": 3.994, "c": 7.377, "beta": 107.08}, "sites": [["K", "2a", 0, 0, 0], ["Nb", "2b", 0, 0.4368, 0.5], ["O", "2b", 0, 0.9961, 0.5], ["Br", "4c", 0.1526, 0.5066, 0.8126], ["Cl", "4c", 0.1332, 0.5051, 0.3309]], "relaxed_in": "r²SCAN+rVV10", "starting_structure": "a calculated one from the Open Quantum Materials Database"}, "ground_state": {"method": "r²SCAN+rVV10", "program": "dft", "energy_above_hull_meV_per_atom": 1, "band_gap_eV": 2.23, "magnetic_order": "none"}, "notes_on_the_results": {"notes": ["The gap with spin–orbit coupling is HSE06's, less the 0.08 eV that the coupling takes from the gap in r²SCAN on this structure."]}, "run_times": {"this_property": ["HSE06 single point with band energies (7 atoms, 60 k-points, bands at 5 k-points): 16 s on 16 vCPUs (Intel Xeon).", "r²SCAN single point, 2 runs (7 atoms): 9 s (60 k-points) and 18 s (225 k-points) on 4 vCPUs (Intel Xeon).", "r²SCAN single point with band energies, 3 runs (7 atoms, 60 k-points): from 11 s (bands at 15 k-points) to 16 s (bands at 88 k-points) on 4 vCPUs (Intel Xeon), summing to 38 s.", "r²SCAN+SOC single point with band energies (7 atoms, 60 k-points, with a search for the band edges over many further k-points): 25 s on 16 vCPUs (Intel Xeon).", "Together these used 15 vCPU-minutes.", "Of these, the runs added for a study of the band edges with spin–orbit coupling (methods run: r²SCAN, r²SCAN+SOC) used 11 vCPU-minutes.", "A calculation may also rest on runs that weren't added for it."]}}